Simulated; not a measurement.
{"formula": "K2CuF8", "space_group": "C2/m", "property": "refractive index and optical absorption", "method": {"name": "r²SCAN by independent particles, moved to HSE06's gap, without excitons, local fields, phonons or spin–orbit coupling", "program": "dft", "known_error": "We have no test on magnets, and in our tests on 54 other crystals with direct gaps over 1.2 eV, it missed the refractive index measured below the gap by 3% on average."}, "notes": ["HSE06 can hold up moments and open a false gap in a compound of more than divalent copper that is really a metal.", "The onsets share the error of HSE06's gap. In our tests on 44 magnetic insulators of 3d metals, HSE06 missed the measured gap, mostly an edge of absorption, by 0.7 eV on average, and was usually too wide.", "Coordinates of k are in the reciprocal axes of the conventional cell.", "The remaining notes are on the crystal's structure and ground state.", "r²SCAN can choose the wrong magnetic order, or give one to a crystal that really has none."], "caution": "Some of these results are doubtful; see the notes after them.", "structure": {"cell": {"a": 10.052, "b": 5.389, "c": 6.974, "beta": 116.49}, "sites": [["K", "4i", 0.2475, 0, 0.7241], ["Cu", "2a", 0, 0, 0], ["F", "4i", 0.1562, 0, 0.293], ["F", "4i", 0.4827, 0, 0.39], ["F", "8j", 0.0956, 0.231, 0.9304]], "relaxed_in": "r²SCAN", "starting_structure": "a calculated one from the Alexandria database"}, "values": {"refractive_index_at_long_wavelengths": 1.63, "electronic_permittivity": 2.65, "refractive_index_at_589_nm": 1.71, "refractive_index_at_589_nm_by_polarisation": {"nearly perpendicular to the bc plane": 1.68, "along b": 1.69, "at 9° from c": 1.76}, "birefringence_at_long_wavelengths": 0.08, "birefringence_at_589_nm": 0.076, "abbe_number": null, "onset_of_direct_absorption_at_1_per_μm_eV": 2.39, "onset_above_band_gap_eV": 0.09, "onset_of_direct_absorption_at_10_per_μm_eV": 3.86, "direct_absorption_at_589_nm_per_μm": 0, "efficiency_of_an_ideal_solar_cell_0.5_μm_thick_by_direct_absorption_percent": 6.6}, "ground_state": {"method": "r²SCAN", "program": "dft", "energy_above_hull_meV_per_atom": 46, "magnetic_order": "ferromagnetic", "kind_of_order_is_decided_in_this_method": false}, "notes_on_the_results": {"notes": ["Every transition is moved up by 1.73 eV, which makes the least direct gap 2.31 eV, as in HSE06. That is also its band gap.", "The transition across r²SCAN's least direct gap, at the zone-boundary point k = (0.5, 0.5, 0), is forbidden or nearly so: its Kane energy 2|p|²/m is under 0.01 eV. No transition at that point up to 3.0 eV higher has a mean Kane energy of 1 eV.", "Some polarisation reaches 1 per μm at 2.34 eV, but from 2.49 to 3.12 eV none does, and only at 3.51 eV do they all. The first polarisation lies at 5° from a and the last nearly perpendicular to the ab plane, 88° apart. In between, the strongest absorption falls back to 0.00 per μm, at 2.87 eV.", "Up to 9 eV, the mean ε₂, smoothed by 0.1 eV, has peaks of 4.8 at 4.1 eV, 4.4 at 6.1 eV and 0.18 at 7.8 eV.", "The mean index rises by 0.0534 from 656 to 486 nm, for an Abbe number of 13.3, which doesn't count, since the crystal absorbs at or near those wavelengths.", "Sunlight (AM1.5G) offers 8.8 mA/cm² above the band gap of 2.31 eV, of which a film 500 nm thick on a mirror, with no reflection at its front, absorbs 3.6. With only the radiative loss of a perfect absorber with that gap, a film's efficiency would be 6.6%. That is as uncertain as the absorption near the edge.", "The shift exceeds the gap that it corrects, so the strength of the absorption near the edge is uncertain. Where that absorption is strong, the index is uncertain too, even at long wavelengths. In a magnet one shift for all transitions is crude, and those within an ion's own shell, which colour many such crystals, are missing.", "A weaker band lies below the main absorption, and the onset at 1 per μm may be either's.", "The remaining notes are on the crystal's structure and ground state.", "The magnetic order is undecided, since the lowest states are too close to rank with confidence.", "The gap depends on the order: in r²SCAN and on the same k-points, another state, with opposed spins and no net moment, has a gap that is 0.12 eV wider.", "Without a U, the gap in r²SCAN of a compound with moments on an open d shell can be several times too narrow."]}, "run_times": {"this_property": ["HSE06 single point with band energies (11 atoms, 45 k-points, bands at 6 k-points, spin-polarised): 47 s on 16 vCPUs (Intel Xeon).", "r²SCAN single point with independent-particle optics (11 atoms, 240 k-points, 83 bands, k·p interpolation between the k-points, spin-polarised): 46 s on 16 vCPUs (Intel Xeon).", "r²SCAN single point with independent-particle optics (11 atoms, 240 k-points, 1 k-point for the optics, 15 empty bands, spin-polarised): 29 s on 16 vCPUs (Intel Xeon).", "Together these used 33 vCPU-minutes."]}}